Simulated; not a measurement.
{"formula": "Sb4(P2Se6)3", "space_group": "P2_1/c", "property": "point defect", "of": {"defect": "Se vacancy", "site": ["Se", "4e", 0.1255, 0.1526, 0.0608]}, "method": {"name": "DD-RSH-CAM supercell at one k-point, with the atoms held where r²SCAN+rVV10 left them after a search in PBEsol, and corrected for its size", "program": "VASP 6.6.1, with our DFT code for the band gap and the permittivities, and pydefect 0.10.1 for the correction", "known_error": "Seven anion vacancies' levels were 0.2 eV from measured ones on average."}, "notes": ["The remaining notes are on the crystal's structure and ground state.", "The gap in r²SCAN+rVV10 is typically 20 to 30% too narrow, by our tests."], "caution": "Some of these results are doubtful; see the notes after them.", "structure": {"cell": {"a": 9.553, "b": 7.49, "c": 22.884, "beta": 113.64}, "sites": [["Sb", "4e", 0.0531, 0.0906, 0.343], ["Sb", "4e", 0.3896, 0.2129, 0.6422], ["P", "4e", 0.0752, 0.0704, 0.1439], ["P", "4e", 0.2472, 0.6491, 0.6856], ["P", "4e", 0.4229, 0.5477, 0.9513], ["Se", "4e", 0.1255, 0.1526, 0.0608], ["Se", "4e", 0.1483, 0.0537, 0.8811], ["Se", "4e", 0.1491, 0.2258, 0.7176], ["Se", "4e", 0.1578, 0.6498, 0.1077], ["Se", "4e", 0.1985, 0.5766, 0.9575], ["Se", "4e", 0.2242, 0.7487, 0.2698], ["Se", "4e", 0.4327, 0.1423, 0.3829], ["Se", "4e", 0.4739, 0.5356, 0.7025], ["Se", "4e", 0.4823, 0.1834, 0.053]], "relaxed_in": "r²SCAN+rVV10", "starting_structure": "a calculated one from the Materials Project"}, "values": {"host_band_gap_eV": 2.22, "stable_charges": [2, 0, -1, -2], "transition_levels": [{"charges": "+2/0", "above_valence_band_eV": 0.55, "below_conduction_band_eV": 1.67}, {"charges": "0/-1", "above_valence_band_eV": 1.89, "below_conduction_band_eV": 0.33}, {"charges": "-1/-2", "above_valence_band_eV": 1.92, "below_conduction_band_eV": 0.3}]}, "ground_state": {"method": "r²SCAN+rVV10", "program": "our DFT code", "energy_above_hull_meV_per_atom": 0, "magnetic_order": "none"}, "notes_on_the_results": {"notes": ["Charges from +2 to −2 were calculated, in a supercell of 112 atoms whose images lie 12.1 Å apart. There, at one mean-value k-point, away from Γ, VASP relaxed 17 defect structures with PBEsol, and then, with r²SCAN+rVV10, the best at each charge that the defect held. A relaxation stops, often at its first step in the second functional, once it is predicted to gain under 4 meV more in the first or 8 meV in the second, and that gain is counted. One that runs out of steps may have up to 50 meV left. The size correction (after Kumagai and Oba) uses a static permittivity of 13 to 50 by axis. Of three sites it is on the one that is lowest at a charge of 0, by 0.10 and 0.24 eV in PBEsol. Its other charges were started only there, and on another site its levels may differ. Of the nine sites that Se has, only three were calculated.", "VASP then ran DD-RSH-CAM on five of the defect's structures and on the perfect cell, with the atoms held. Those are the states that were stable in r²SCAN or might become so, and the hybrid hasn't tested any other charge. The valence-band top is the perfect cell's highest level, moved by r²SCAN's step from its k-point to the true top, and the gap of 2.2 eV is DD-RSH-CAM's by our DFT code. These values leave out spin–orbit coupling, which narrows the ground state's gap by 0.04 eV. DD-RSH-CAM's share of exact exchange falls from 100% at short range to 11% at long range, which is the inverse of the crystal's electronic permittivity, and is half way between at 0.4 Å.", "As the Fermi level rises through the gap, the defect's charge goes from +2 to 0, then −1, then −2. (+2/0) lies 0.55 eV above the valence-band top and 1.67 eV below the conduction-band bottom. It takes more than one electron at once (negative U), and there the charge +1 lies 0.14 eV higher. (0/−1) lies 1.89 eV above the valence-band top and 0.33 eV below the conduction-band bottom. (−1/−2) lies 1.92 eV above the valence-band top and 0.30 eV below the conduction-band bottom.", "Counting from the valence-band top, the study from r²SCAN+rVV10's energies, in HSE06's gap of 2.1 eV, has (+2/0) at 0.38 eV; (0/−2) at 1.74 eV. That puts (+2/0) 1.69 eV and (0/−2) 0.33 eV below HSE06's conduction-band bottom.", "At a charge of 0, its nearest P (at first 2.23 Å away) moves about 0.25 Å inwards, and its nearest Sb (at first 2.66 Å away) moves about 0.7 Å outwards, and 5 atoms have between them formed 3 Sb–Se bonds of 2.89 to 3.08 Å. At a charge of −1, with one unpaired electron and 57% of the atoms' spin on one Sb, its nearest P (at first 2.23 Å away) moves about 0.25 Å inwards, and its nearest Sb (at first 2.66 Å away) moves about 0.35 Å outwards. At a charge of −2, its nearest P (at first 2.23 Å away) moves about 0.35 Å inwards, and its nearest Sb (at first 2.66 Å away) moves about 0.1 Å inwards. At a charge of +2, its nearest P (at first 2.23 Å away) moves about 0.65 Å outwards, and its nearest Sb (at first 2.66 Å away) moves about 0.75 Å outwards.", "At a charge of 0, DD-RSH-CAM leaves a force of 0.8 eV/Å, net of any in the perfect cell, on an atom, so that state might gain up to some tenths of an eV by relaxing.", "The charge −1 is stable by only 0.02 eV, which is within this method's error, so it may not be stable at all."]}, "run_times": {"this_property": ["Our DFT code, r²SCAN DFPT permittivity and Born charges with their ground state (56 atoms, 12 k-points, 24-point k-mesh for the density and further k-points of its own for the field's response): 11 min on 16 vCPUs (AMD EPYC).", "Our DFT code, RPA@r²SCAN dielectric matrix at one q-point with its ground state (56 atoms, 2 k-points, 6,258 empty bands, 100 eV screening cutoff): 64 min on 16 vCPUs (AMD EPYC).", "Our DFT code, DD-RSH-CAM single point (56 atoms, 4 k-points): 10 min on 32 vCPUs (AMD EPYC).", "Our DFT code, DD-RSH-CAM's screened stand-in single point with band energies (56 atoms, 4 k-points, bands at 3 k-points): 2.7 h on 32 vCPUs (AMD EPYC).", "Our DFT code, r²SCAN single point, 2 runs (56 atoms): 18 s (9 k-points) and 47 s (32 k-points) on 16 vCPUs (AMD EPYC).", "Our DFT code, r²SCAN single point with band energies, 4 runs (56 atoms): from 33 s (18 k-points, bands at 4 k-points) to 1.9 min (9 k-points, bands at 32 k-points) on 16 vCPUs, summing to 4.7 min.", "Our DFT code, HSE06 single point with band energies (56 atoms, 4 k-points, bands at 3 k-points): 2.7 h on 32 vCPUs (AMD EPYC).", "Our DFT code, r²SCAN DFPT Γ-point phonons, permittivity and Born charges with their ground state (56 atoms, 12 k-points, 24-point k-mesh for the density and further k-points of its own for the field's response): 22 min on 16 vCPUs (AMD EPYC).", "Our DFT code, r²SCAN DFPT Γ-point phonons with their ground state (56 atoms, 40 k-points): 34 min on 16 vCPUs (AMD EPYC).", "pydefect, finite-size charge corrections, 20 runs: 2 to 4 s each on 4 vCPUs (AMD EPYC), summing to 62 s.", "Its runs, timed or not, include those on the perfect crystal, and the semilocal search for the defect's structures."]}}